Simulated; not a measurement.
{"formula": "Ba4Mn2O7", "space_group": "Cmce", "property": "electronic permittivity and Born charges", "method": {"name": "HSE06 perturbation theory, with the ions held, on the structure from r²SCAN+U (U = 1.7 eV on Mn), in its magnetic order", "program": "dft", "known_error": "In our tests of HSE06 on 15 magnetic insulators, beside four in which it gave no value or didn't finish, the electronic permittivity was typically 6% from the measured one, and no crystal's mean error was much over 10%, except in two compounds of Eu, whose values were 20 and 51% too high."}, "notes": ["The indices and the reflectance, at normal incidence, hold well below the gap and above the vibrations, and the polarisability is by Clausius and Mossotti's relation. A single permittivity is a mean over directions, and the single index and the reflectance follow from the mean electronic permittivity. The principal indices are listed lowest first, and the birefringence is their spread.", "Tensors have x along a and y in the plane of a and b, and a Born tensor is that of the atom at its site's listed position, with a row for each direction of the field. An element's sites are numbered in the structure's order.", "The structure's stability wasn't tested in HSE06.", "The remaining notes are on the crystal's structure and ground state.", "In our tests on oxides, the gap in r²SCAN with a U missed measured ones by 0.5 eV on average, and was about as often too wide as too narrow.", "r²SCAN+U can choose the wrong magnetic order, or give one to a crystal that really has none."], "structure": {"cell": {"a": 13.134, "b": 5.714, "c": 11.303}, "sites": [["Ba", "16g", 0.1457, 0.2384, 0.1271], ["Mn", "8f", 0, 0.2398, 0.8714], ["O", "4a", 0, 0, 0], ["O", "8f", 0, 0.0011, 0.2672], ["O", "16g", 0.148, 0.2354, 0.384]], "relaxed_in": "r²SCAN+U (U = 1.7 eV on Mn)", "starting_structure": "a guess, made by putting other elements into another crystal's structure, and relaxing or resizing it with learned potentials"}, "values": {"electronic_permittivity": 4.37, "refractive_index": 2.09, "principal_refractive_indices": [2.083, 2.091, 2.1], "birefringence": 0.016, "reflectance_below_the_gap": 0.125, "electronic_polarisability_Å3_per_formula_unit": 26.8, "electronic_permittivity_tensor": [[4.41, 0, 0], [0, 4.34, 0], [0, 0, 4.37]], "born_charges_e": [{"site": "Ba", "mean": 2.73, "tensor": [[2.78, 0.1, -0.19], [0.01, 2.67, 0.27], [-0.18, 0.11, 2.72]]}, {"site": "Mn", "mean": 3.04, "tensor": [[3.32, 0, 0], [0, 2.94, -0.96], [0, -1.15, 2.87]]}, {"site": "O1", "mean": -2.67, "tensor": [[-1.6, 0, 0], [0, -3.03, 1.05], [0, 1.45, -3.38]]}, {"site": "O2", "mean": -2.27, "tensor": [[-1.53, 0, 0], [0, -2.82, -0.71], [0, -0.64, -2.46]]}, {"site": "O3", "mean": -2.45, "tensor": [[-3.28, 0.06, -0.05], [0.05, -1.98, 0.05], [-0.21, 0.03, -2.08]]}]}, "ground_state": {"method": "r²SCAN+U", "program": "dft", "energy_above_hull_meV_per_atom": 0, "magnetic_order": "antiferromagnetic"}, "run_times": {"this_property": ["HSE06 single point (26 atoms, 12 k-points, spin-polarised): 4.4 min on 16 vCPUs (AMD EPYC).", "HSE06 DFPT permittivity and Born charges with their ground state (26 atoms, 12 k-points, further k-points of its own for the field's response, spin-polarised): 13 min on 32 vCPUs (Intel Xeon).", "Together these used 8.3 vCPU-hours."]}}